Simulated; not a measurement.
{"reaction": "[In(H₂O)₆]³⁺ + CH₄N₂S ⇌ [In(CH₄N₂S)(H₂O)₅]³⁺ + H₂O", "what": "Binding of CH₄N₂S, to give In(III) with 1 × thiourea, at a net charge of +3", "ligand": {"name": "thiourea", "as_a_neutral_molecule": "CH₄N₂S", "SMILES_without_its_movable_protons,_and_with_its_donors_numbered": "NC(N)=[S:1]"}, "about": "An equilibrium in water at 25 °C and infinite dilution, of the sort that decides what wet etches, cleans and polishes dissolve and keep in solution. A complex here has one central atom, and is given in its lowest form found, with whatever number of bound waters that has. Ions and ligands are crossed to fill series, so many of these species would really precipitate, polymerise or react further, or form too slowly to be seen, and none of that is considered.", "series": ["Binding of CH₄N₂S, to give M(III) with 1 × thiourea, at a net charge of +3", "Binding of L, with a charge of 0, to give In(III) with 1 × L, at a net charge of +3", "Binding of CH₄N₂S, to give In(III) with n × thiourea, at a net charge of +3"], "method": {"solvent": "There are two models of the water, both inside a continuum. The fuller one gives each solute 12 explicit outer waters, beyond any that are bound to its centre. The other has no outer waters. The continuum has no hydrogen bonds, and hydrates small or highly charged ions too weakly, so without outer waters a reaction that neutralises charge is often too favourable by many powers of ten.", "structures": "The learned potential OrbMol-v2, with a cheap continuum and corrections from DFT, searched the number of bound waters, the donors, the protons' places, the shape and the conformation. The lowest forms were then relaxed in B3LYP-D4 by PySCF, in C-PCM water with SMD's radii, with def2-SVP on H to F, def2-TZVP on heavier atoms (less the main groups' f functions), and diffuse functions on N, chalcogens and halogens. They were ranked by their free energy in ωB97M-V, the main method, less 8 kJ/mol for each bound water, which is our estimate of its gain from outer waters. The lowest was given outer waters, as were any close second and any likely form with one or two more bound waters, which may last only among outer ones. The lowest of those was then taken, by that method and the potential's vibrations, or by DFT's own where those were in doubt. It's used in every method. The model with no outer waters uses the form from which that cluster was begun, which needn't be its own lowest. Except under its clusters, a species is described below as it is with no outer waters.", "outer_waters": "The learned potential searched about 250 arrangements of the outer waters on that form, and B3LYP-D4 relaxed the whole of the likeliest cluster in which the solute keeps its protons and ligands. Its vibrations are from one-sided differences of DFT's forces, less the potential's estimate of their anharmonic error. A solute X has the chemical potential of X(H₂O)₁₂, less that of (H₂O)₁₂ at a twelfth of the liquid's concentration. One minimum so stands for the liquid's many arrangements. Bound waters may come off as it relaxes, which leaves more than 12 outer ones, and those further ones are subtracted at water's own chemical potential. The solute's conformation isn't searched again among the waters, so it may keep an inner hydrogen bond that they would really open. A free ligand, or an ion with only water's ligands, usually has the mean of two or three independent searches. Any CCSD(T) value with outer waters is ωB97M-V's, plus what CCSD(T) changes in the reaction without them, in which each proton is for this counted as H₃O⁺ less H₂O. There is none if a species has another form among the waters.", "free_energies": "All methods share the terms for nuclear motion: a rigid rotor with B3LYP-D4's unscaled harmonic vibrations, from differences of its forces, with Grimme's free-rotor entropy for modes under about 100 cm⁻¹. Small imaginary wavenumbers, which waters' nearly free turns often give, count as real. The terms include the spin's multiplicity and the symmetry number, which for a complex and its clusters is that of its donors on the nearest ideal polyhedron, halved if it's chiral and its ligand isn't. A linear complex has the whole molecule's, if that is larger. Other forms, conformers and orbital degeneracy aren't counted. Solutes are at 1 mol/L, and water is the pure liquid.", "energies": "Final energies are single points by PySCF, in the def2-TZVPD basis with density fitting, in SMD's continuum of water at 25 °C, with SMD18's radii for Br and I and at least 2 Å for each metal. Elements past Kr have def2's scalar-relativistic core potentials, and there is no other relativity, no spin–orbit coupling and no counterpoise correction. The second continuum is C-PCM, with 1.2 times the van der Waals radii (1.32 Å for H, and at least 2.4 Å for metals) and no surface tensions. The values in a vacuum are on the same structures. There most ions with two or more negative charges don't bind their last electrons, which only the basis holds in. CCSD(T) is a composite estimate of its basis limit in a vacuum, with ωB97M-V's solvation energy added: Hartree–Fock in quadruple zeta, MP2's correlation extrapolated from triple and quadruple zeta (both by PySCF), and Psi4's DLPNO-CCSD(T) less its local MP2 in triple zeta, with its normal cut-offs, but for a tight one on pairs and looser ones on triples. The bases are jun-cc-pV(n+d)Z for H, B to F and Al to Cl, cc-pwCVnZ for the d block, and aug-cc-pwCVnZ less its highest diffuse shell for the heavier p block, with core potentials from Cu on. The d block's outer cores and the heavier p block's d shells are correlated, and other cores are frozen. On 14 small reactions of ours, the local approximation was 0.014 eV (0.6% of their mean size) from canonical CCSD(T) on average, and at most 0.04 eV (3%), and bound every complex a little too weakly.", "water": "With outer waters, a water molecule's chemical potential is the step from (H₂O)₁₂ to (H₂O)₁₃, by the means of about 16 searches of each. Without them, it's that of one molecule in the continuum, at 55.34 mol/L.", "properties": "Charges, spins and Wiberg's bond orders are of ωB97M-V's orbitals in SMD, in intrinsic atomic orbitals that are built on the free atoms' Hartree–Fock orbitals. The frontier levels are that calculation's too, where the lowest empty one is often a diffuse state, and the dipole is about the centre of mass.", "tests": "Of 464 species that were searched again with twice the starts, 13 came out over 14 kJ/mol lower with outer waters, which is 2.5 powers of ten in a constant, and 13 as much higher. The largest fall was 25 kJ/mol. Of 925 searches of outer waters on ions that had several, 1 ended over 25 kJ/mol above their middle one, or the lower of two. Such a stray is left out, but wouldn't be noticed in a complex with a ligand, which nearly always has only one. In 189 reactions with no outer waters, ωB97M-V/def2-QZVPPD was 2.9 kJ/mol from the main method on average (4.2% of their free energies' mean size). In 189 reactions with no outer waters, ωB97M-V by Psi4 was 0.9 kJ/mol from the main method on average (1.3% of their free energies' mean size).", "runs": "The runs below include those on rival forms, whose warnings needn't apply to the forms that are used."}, "doubts": ["Some of these results are doubtful; see the notes after them."], "results": [{"model": "with 12 outer waters", "equation": "[In(H₂O)₆]³⁺ + CH₄N₂S ⇌ [In(CH₄N₂S)(H₂O)₅]³⁺ + H₂O", "known_error": "Against 553 binding constants that were measured, or follow from measured constants, ωB97M-V's values with 12 outer waters were 2.5 powers of ten off on average (50% of their mean size), with a mean error of +1.8. The other methods' average misses were: PBE0-D3(BJ) 3.3, r²SCAN-D4 2.9, CCSD(T) 2.5 (on 131). Between like-charged cases that differ only in the ion or the ligand, the 2741 changes were off by 67% of their measured mean size, and 92% of the 1754 of a power of ten or more had the right sign. Within one oxidation state, the 2708 changes were off by 67% of their measured mean size, and 92% of the 1736 of a power of ten or more had the right sign. The check of ωB97M-V, whose marks were 2 powers of ten, 50% and 85%, was missed. For the 270 with a ligand that we class, like this one, as binding by one donor, the mean error was +0.3, with a standard deviation of 1.9. For the 17 with this ion, the mean error was +0.4, with a standard deviation of 2.4. Too few have this case's charges or this ligand to give an error for those.", "scatter": "Independent searches of one solute's outer waters scatter by about 6 kJ/mol, which here is a standard deviation of about 1.4 in the value.", "log₁₀ K of binding": {"ωB97M-V": 1.2, "PBE0-D3(BJ)": 1.5, "r²SCAN-D4": 0.7, "CCSD(T)": 1.0}, "agreement": "The 4 methods agree in sign, and span 0.8, or 67% of ωB97M-V's value. They share the structures and the model of the water, whose errors aren't in that spread."}, {"model": "with no outer waters", "equation": "[In(H₂O)₆]³⁺ + CH₄N₂S ⇌ [In(CH₄N₂S)(H₂O)₅]³⁺ + H₂O", "known_error": "Against 553 binding constants that were measured, or follow from measured constants, ωB97M-V's values with no outer waters were 9.3 powers of ten off on average (185% of their mean size), with a mean error of +9.3. The other methods' average misses were: PBE0-D3(BJ) 10.0, r²SCAN-D4 10.1, LC-ωPBE-D3(BJ) 10.4, CCSD(T) 9.1 (on 188). Between like-charged cases that differ only in the ion or the ligand, the 2741 changes were off by 121% of their measured mean size, and 93% of the 1754 of a power of ten or more had the right sign. Within one oxidation state, the 2708 changes were off by 120% of their measured mean size, and 93% of the 1736 of a power of ten or more had the right sign. The check of ωB97M-V, whose marks were 2 powers of ten, 50% and 85%, was missed. For the 270 with a ligand that we class, like this one, as binding by one donor, the mean error was +6.9, with a standard deviation of 5.1. For the 17 with this ion, the mean error was +11.2, with a standard deviation of 5.1. Too few have this case's charges or this ligand to give an error for those.", "log₁₀ K of binding": {"ωB97M-V": 2.2, "PBE0-D3(BJ)": 3.4, "r²SCAN-D4": 2.2, "LC-ωPBE-D3(BJ)": 3.4, "CCSD(T)": 1.9}, "agreement": "The 5 methods agree in sign, and span 1.5, or 68% of ωB97M-V's value. They share the structures and the model of the water, whose errors aren't in that spread.", "in_another_continuum": {"ωB97M-V in C-PCM": 5.9}}], "free_energy's_parts_kJ_per_mol": {"ωB97M-V energy in a vacuum": -230.3, "ωB97M-V SMD solvation": 197.2, "B3LYP-D4 nuclear motion, with spin and symmetry": 20.6, "total with no outer waters": -12.4, "ωB97M-V change to the model with outer waters": 5.4, "total with 12 outer waters": -7.0}, "species": [{"species": "[In(H₂O)₆]³⁺", "spin": "singlet", "coordination_number": 6, "shape": "octahedral", "bonds_to_the_centre": [{"donor": "H₂O", "B3LYP-D4_lengths_Å": [2.191, 2.192, 2.193, 2.193, 2.197, 2.199], "ωB97M-V_bond_orders": [0.33, 0.33, 0.33, 0.33, 0.33, 0.33]}], "ωB97M-V_charges_e": {"In": 1.79, "H₂O, on average": 0.2}, "most_positive_proton": {"on": "O", "ωB97M-V_charge_e": 0.451, "B3LYP-D4_bond_length_Å": 0.974}, "ωB97M-V_levels_eV": {"highest filled": -13.05, "lowest empty": -0.287}, "ωB97M-V_dipole_D": 6.04, "ωB97M-V_SMD_solvation_energy_kJ_per_mol": -1974.4, "CCSD_T1_diagnostic": 0.0109, "B3LYP-D4_zero_point_energy_kJ_per_mol": 389.9, "symmetry_number": 24, "searched": {"relaxations by the learned potential": 264, "constitutions ranked by DFT": 9, "forms that DFT began to relax": 6}, "other_forms": [{"form": "[In(H₂O)₇]³⁺", "spin": "singlet", "shape": "capped trigonal prismatic", "donors": {"H₂O": 7}, "free_energy_above_it_with_no_outer_waters_kJ_per_mol": {"ωB97M-V": 15.3, "PBE0-D3(BJ)": 21.7, "r²SCAN-D4": 11.4, "LC-ωPBE-D3(BJ)": 23.9}}, {"form": "[In(H₂O)₈]³⁺", "spin": "singlet", "shape": "square antiprismatic", "donors": {"H₂O": 8}, "free_energy_above_it_with_no_outer_waters_kJ_per_mol": {"ωB97M-V": 23.5, "PBE0-D3(BJ)": 35.5, "r²SCAN-D4": 18.6, "LC-ωPBE-D3(BJ)": 40.1}}], "forms_compared_with_outer_waters": {"about": "Each is from its own search, and as DFT left it. Their free energies are by ωB97M-V and the learned potential's vibrations, and are unsure by about 10 kJ/mol. ", "forms": [{"form": "[In(H₂O)₆]³⁺", "spin": "singlet", "shape": "octahedral", "donors": {"H₂O": 6}, "free_energy_kJ_per_mol": 0}, {"form": "[In(H₂O)₈]³⁺", "spin": "singlet", "shape": "dodecahedral", "donors": {"H₂O": 8}}]}, "its_clusters_with_outer_waters": [{"hydrogen_bonds_given_to_the_outer_waters": 12, "hydrogen_bonds_taken_from_them": 3, "ωB97M-V_charge_on_them_e": 0.91, "B3LYP-D4_bonds_to_the_centre_Å": {"H₂O": [2.196, 2.199, 2.2, 2.203, 2.204, 2.215]}, "ωB97M-V_chemical_potential_less_that_with_no_outer_waters_kJ_per_mol": -68.6}, {"hydrogen_bonds_given_to_the_outer_waters": 12, "hydrogen_bonds_taken_from_them": 2, "ωB97M-V_charge_on_them_e": 0.98, "B3LYP-D4_bonds_to_the_centre_Å": {"H₂O": [2.168, 2.185, 2.198, 2.198, 2.219, 2.233]}, "ωB97M-V_chemical_potential_less_that_with_no_outer_waters_kJ_per_mol": -74.7}]}, {"species": "CH₄N₂S", "spin": "singlet", "most_positive_proton": {"on": "N", "ωB97M-V_charge_e": 0.351, "B3LYP-D4_bond_length_Å": 1.014}, "ωB97M-V_most_negative_donor's_charge_e": -0.47, "ωB97M-V_levels_eV": {"highest filled": -8.419, "lowest empty": 1.038}, "ωB97M-V_dipole_D": 8.15, "ωB97M-V_SMD_solvation_energy_kJ_per_mol": -62.2, "CCSD_T1_diagnostic": 0.0156, "B3LYP-D4_zero_point_energy_kJ_per_mol": 157.9, "symmetry_number": 2, "searched": {"relaxations by the learned potential": 88, "constitutions ranked by DFT": 1, "forms that DFT began to relax": 2}, "its_clusters_with_outer_waters": [{"hydrogen_bonds_given_to_the_outer_waters": 1, "hydrogen_bonds_taken_from_them": 2, "ωB97M-V_charge_on_them_e": -0.07, "ωB97M-V_chemical_potential_less_that_with_no_outer_waters_kJ_per_mol": 8.3}, {"hydrogen_bonds_given_to_the_outer_waters": 2, "hydrogen_bonds_taken_from_them": 2, "ωB97M-V_charge_on_them_e": -0.05, "ωB97M-V_chemical_potential_less_that_with_no_outer_waters_kJ_per_mol": 14.5}, {"hydrogen_bonds_given_to_the_outer_waters": 3, "hydrogen_bonds_taken_from_them": 3, "ωB97M-V_charge_on_them_e": -0.05, "ωB97M-V_chemical_potential_less_that_with_no_outer_waters_kJ_per_mol": 12.9}]}, {"species": "[In(CH₄N₂S)(H₂O)₅]³⁺", "spin": "singlet", "coordination_number": 6, "shape": "octahedral", "opposite_each_other": ["H₂O and H₂O", "H₂O and H₂O", "H₂O and S of CH₄N₂S"], "bonds_to_the_centre": [{"donor": "S of CH₄N₂S", "B3LYP-D4_lengths_Å": [2.501], "ωB97M-V_bond_orders": [0.7]}, {"donor": "H₂O", "B3LYP-D4_lengths_Å": [2.227, 2.234, 2.238, 2.239, 2.241], "ωB97M-V_bond_orders": [0.3, 0.3, 0.3, 0.3, 0.3]}], "ωB97M-V_charges_e": {"In": 1.54, "CH₄N₂S": 0.52, "H₂O, on average": 0.19}, "most_positive_proton": {"on": "O", "ωB97M-V_charge_e": 0.446, "B3LYP-D4_bond_length_Å": 0.974}, "ωB97M-V_levels_eV": {"highest filled": -10.138, "lowest empty": -0.333}, "ωB97M-V_dipole_D": 11.71, "ωB97M-V_SMD_solvation_energy_kJ_per_mol": -1808.6, "CCSD_T1_diagnostic": 0.0126, "B3LYP-D4_zero_point_energy_kJ_per_mol": 491.8, "symmetry_number": 4, "searched": {"relaxations by the learned potential": 132, "constitutions ranked by DFT": 7, "forms that DFT began to relax": 6}, "other_forms": [{"form": "[In(CH₄N₂S)(H₂O)₆]³⁺", "spin": "singlet", "shape": "pentagonal bipyramidal", "donors": {"S of CH₄N₂S": 1, "H₂O": 6}, "free_energy_above_it_with_no_outer_waters_kJ_per_mol": {"ωB97M-V": 19.5, "PBE0-D3(BJ)": 23.4, "r²SCAN-D4": 15.0, "LC-ωPBE-D3(BJ)": 28.4}}], "B3LYP-D4_harmonic_wavenumbers_cm⁻¹": "40i 24i 48 75 75 89 94 111 116 118 121 130 139 148 162 179 198 262 305 321 346 350 373 383 443 458 464 483 490 496 508 525 528 600 653 681 687 692 700 702 724 1052 1112 1405 1524 1573 1580 1584 1600 1604 1604 1648 3514 3529 3655 3657 3714 3715 3717 3719 3723 3788 3788 3792 3793 3795", "B3LYP-D4_atoms_Å": "In 0.000 0.000 0.000; N 1.232 -3.482 -1.079; C 0.030 -2.987 -1.320; N -0.494 -3.013 -2.533; S -0.922 -2.325 0.013; H 1.613 -3.479 -0.137; H 1.792 -3.900 -1.823; H -1.416 -2.623 -2.705; H 0.006 -3.432 -3.318; O 1.711 -0.406 1.388; O 1.433 -0.041 -1.713; O -1.297 0.456 1.766; O -1.544 0.935 -1.324; O 0.715 2.096 0.235; H 2.258 -1.182 1.173; H 2.331 0.338 1.492; H 2.183 -0.651 -1.596; H 1.035 -0.271 -2.572; H -0.819 0.753 2.561; H -1.987 1.123 1.603; H -1.910 0.387 -2.040; H -1.256 1.766 -1.742; H 1.174 2.455 -0.545; H 0.027 2.745 0.466", "forms_compared_with_outer_waters": {"about": "Each is from its own search, and as DFT left it. Their free energies are by ωB97M-V and the learned potential's vibrations, and are unsure by about 10 kJ/mol. ", "forms": [{"form": "[In(CH₄N₂S)(H₂O)₅]³⁺", "spin": "singlet", "shape": "octahedral", "donors": {"S of CH₄N₂S": 1, "H₂O": 5}, "free_energy_kJ_per_mol": 0}, {"form": "[In(CH₄N₂S)(H₂O)₆]³⁺", "spin": "singlet", "shape": "pentagonal bipyramidal", "donors": {"S of CH₄N₂S": 1, "H₂O": 6}, "free_energy_kJ_per_mol": 34}]}, "its_clusters_with_outer_waters": [{"hydrogen_bonds_given_to_the_outer_waters": 13, "hydrogen_bonds_taken_from_them": 2, "ωB97M-V_charge_on_them_e": 0.86, "B3LYP-D4_bonds_to_the_centre_Å": {"S of CH₄N₂S": [2.53], "H₂O": [2.184, 2.201, 2.237, 2.247, 2.259]}, "ωB97M-V_chemical_potential_less_that_with_no_outer_waters_kJ_per_mol": -63.4}], "the_first_cluster's_B3LYP-D4_atoms_Å": "In 0.000 0.000 0.000; N 1.370 -3.455 -0.656; C 0.211 -3.019 -1.116; N -0.114 -3.106 -2.398; S -0.965 -2.338 0.010; H 1.576 -3.375 0.344; H 2.128 -3.736 -1.290; H -0.942 -2.605 -2.743; H 0.548 -3.485 -3.073; O 1.535 -0.374 1.532; O 1.307 -0.261 -1.731; O -1.414 0.529 1.664; O -1.514 0.754 -1.498; O 0.721 2.116 0.082; H 1.590 -1.321 1.830; H 2.478 -0.118 1.309; H 2.258 -0.554 -1.611; H 1.313 0.445 -2.426; H -1.164 1.399 2.062; H -2.335 0.625 1.310; H -1.734 0.079 -2.204; H -1.203 1.588 -1.932; H 0.365 2.626 -0.695; H 0.399 2.562 0.906; O 3.536 2.560 -0.278; H 3.755 2.295 -1.199; H 2.565 2.460 -0.202; O 1.619 1.653 -3.633; H 1.491 1.379 -4.553; H 2.598 1.683 -3.482; O 3.876 -3.663 -2.170; H 3.917 -3.804 -3.130; H 4.572 -4.233 -1.806; O -3.693 0.586 0.172; H -3.055 0.846 -0.531; H -4.328 1.316 0.238; O -2.274 -1.250 -3.084; H -3.116 -1.425 -2.588; H -2.540 -1.059 -3.996; O -0.342 2.929 2.445; H -0.873 3.739 2.519; H 0.242 2.930 3.220; O 4.175 1.476 -2.786; H 4.219 0.541 -2.473; H 4.999 1.648 -3.264; O 4.050 0.226 0.929; H 4.681 0.267 1.663; H 3.983 1.147 0.552; O -0.243 3.005 -2.249; H -0.532 3.878 -2.553; H 0.459 2.688 -2.870; O 3.842 -0.955 -1.542; H 3.962 -1.918 -1.709; H 4.088 -0.768 -0.609; O 1.818 -2.978 2.210; H 2.666 -3.170 2.642; H 1.143 -3.360 2.794; O -4.451 -1.587 -1.471; H -4.314 -0.844 -0.842; H -5.319 -1.424 -1.871"}], "notes_on_the_results": {"doubts": ["CH₄N₂S: In a cluster with outer waters: It has an imaginary wavenumber of 118i cm⁻¹, which was counted as real, so it may not be a minimum."]}, "run_times": ["a search by a learned potential (OrbMol-v2, with a cheap continuum), with single points by B3LYP-D4 in C-PCM water in PySCF, 3 runs (3 to 25 atoms): 18 to 179 s each on 8 vCPUs (AMD EPYC).", "relaxation of the likeliest forms by B3LYP-D4 in C-PCM water, in PySCF, 4 runs (19 to 27 atoms): 99 to 899 s each on 8 vCPUs (AMD EPYC, Intel Xeon).", "a search by a learned potential (OrbMol-v2, with a cheap continuum), with single points and forces by B3LYP-D4 in C-PCM water in PySCF, 2 runs (25 to 27 atoms): 284 to 411 s each on 8 vCPUs (AMD EPYC).", "relaxation of the likeliest forms by B3LYP-D4 in C-PCM water, in PySCF, 2 runs (3 to 8 atoms): 17 to 31 s each on 4 vCPUs (AMD EPYC).", "vibrations by B3LYP-D4 in C-PCM water, in PySCF, 2 runs (3 to 8 atoms): 5 to 77 s each on 4 vCPUs (AMD EPYC).", "def2-TZVPD single points in PySCF, in four functionals in SMD water, and in ωB97M-V also in C-PCM and a vacuum, 11 runs (3 to 27 atoms): 11 to 1,037 s each on 4 vCPUs (AMD EPYC, Intel Xeon).", "vibrations by B3LYP-D4 in C-PCM water, in PySCF, 6 runs (19 to 27 atoms): 238 to 817 s each on 16 vCPUs (AMD EPYC, Intel Xeon).", "a search of outer waters by a learned potential (OrbMol-v2, with a cheap continuum), 9 runs (44 to 63 atoms): 689 to 1,221 s each on 32 vCPUs (AMD EPYC, Intel Xeon).", "relaxation with outer waters by B3LYP-D4 in C-PCM water, in PySCF, 8 runs (44 to 61 atoms): 279 to 1,600 s each on 16 vCPUs (AMD EPYC, Intel Xeon).", "def2-TZVPD single points in PySCF, in three functionals in SMD water, 5 runs (44 to 55 atoms): 556 to 1,727 s each on 16 vCPUs (AMD EPYC, Intel Xeon).", "def2-TZVPD single points in PySCF, in three functionals in SMD water, 4 runs (60 to 63 atoms): 771 to 1,082 s each on 32 vCPUs (AMD EPYC, Intel Xeon).", "vibrations with outer waters by B3LYP-D4 in C-PCM water, in PySCF, 10 runs (44 to 60 atoms): 1,259 to 2,407 s each on 32 vCPUs (AMD EPYC, Intel Xeon).", "relaxation with outer waters by B3LYP-D4 in C-PCM water, in PySCF (63 atoms): 1,022 s on 32 vCPUs (Intel Xeon)."]}